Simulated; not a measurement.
{"formula": "Ag2Ga2Se3S", "space_group": "C2", "property": "Raman spectrum", "method": {"name": "harmonic modes at Γ, from force constants, Born charges and Raman tensors by perturbation theory in r²SCAN, with Placzek's formula for a powder's areas at 532 nm and 300 K, off resonance", "program": "The DFT code, with our own scripts for the modes, their symmetries and their areas", "known_error": "In our tests on 40 insulators, half of 110 measured Raman lines were met within 1.4%, and nine in ten within 7%; the line of largest area was the one that is measured strongest in 8 of 10 crystals (whose spectra we took from memory), and no efficiency was set against a measured one."}, "notes": ["Strongest means of largest area. Widths aren't calculated, and a narrow line may stand taller.", "Stability away from Γ wasn't calculated.", "The remaining notes are on the crystal's structure and ground state.", "r²SCAN puts Cu's and Ag's filled d levels too high, so such a compound's gap is typically 0.6 to 1.1 eV too narrow, and can close."], "caution": "Some of these results are doubtful; see the notes after them.", "values": {"lines_allowed_by_symmetry": 21, "strongest_line_cm-1": 197, "strongest_line_percent_of_area": 39, "strongest_line_efficiency_1e-9_per_cm_per_sr": 3100, "total_efficiency_1e-9_per_cm_per_sr": 8100, "lines": [{"frequency_cm-1": 25, "symmetry": "A", "area_percent_of_strongest": null, "kinetic_energy_and_motion": "Ag 75%, Se 18%"}, {"frequency_cm-1": 57, "symmetry": "B", "area_percent_of_strongest": 20, "kinetic_energy_and_motion": "Ag 52%, Ga 27%, Se 19%"}, {"frequency_cm-1": 125, "symmetry": "B", "area_percent_of_strongest": 9, "kinetic_energy_and_motion": "Se 39%, Ga 38%, Ag 21%"}, {"frequency_cm-1": 134, "symmetry": "A", "area_percent_of_strongest": 9, "kinetic_energy_and_motion": "Se 41%, Ga 32%, Ag 27%"}, {"frequency_cm-1": 146, "symmetry": "B", "area_percent_of_strongest": 15, "kinetic_energy_and_motion": "Se 72%, Ag 19%"}, {"frequency_cm-1": 151, "symmetry": "A", "area_percent_of_strongest": 22, "kinetic_energy_and_motion": "Se 68%, Ag 22%"}, {"frequency_cm-1": 162, "symmetry": "A", "area_percent_of_strongest": 35, "kinetic_energy_and_motion": "Se 60%, Ga 22%, Ag 17%"}, {"frequency_cm-1": 197, "symmetry": "A", "area_percent_of_strongest": 100, "kinetic_energy_and_motion": "Se 43%, Ga 42%"}, {"frequency_cm-1": 309, "symmetry": "A", "area_percent_of_strongest": 17, "kinetic_energy_and_motion": "S 76%, Ga 21%; stretches Ga–S"}, {"frequency_cm-1": 338, "symmetry": "B", "area_percent_of_strongest": "<1", "kinetic_energy_and_motion": "S 84%, Ga 15%; stretches Ga–S"}], "other_lines_cm-1": [34, 54, 83, 85, 157, 211, 219, 239, 242, 243, 245], "optical_modes_by_where_symmetry_allows_them": {"Raman and infrared": "10A + 11B"}, "mean_electronic_permittivity": 7.33}, "structure": {"cell": {"a": 12.29, "b": 6.012, "c": 5.885, "beta": 118.44}, "sites": [["Ag", "4c", 0.1138, 0, 0.827], ["Ga", "4c", 0.1246, 0.4961, 0.3762], ["Se", "2a", 0, 0.7206, 0], ["Se", "4c", 0.2428, 0.2357, 0.2697], ["S", "2b", 0, 0.3004, 0.5]], "relaxed_in": "r²SCAN", "starting_structure": "a calculated one from the Materials Project"}, "ground_state": {"method": "r²SCAN", "program": "dft", "energy_above_hull_meV_per_atom": 2, "magnetic_order": "none"}, "notes_on_the_results": {"notes": ["Of the 21 lines, 10 are described in full. What is described has about 88% of the area, and takes in the 8 strongest above 50 cm⁻¹.", "Its lines under 50 cm⁻¹ aren't counted among the strongest, in the shares or in the efficiencies. They lie close to the laser's own line, and their areas go nearly as the inverse square of an unsure frequency. As calculated, and in percent of the strongest line above 50 cm⁻¹, those areas are 2 at 25 and 5 at 34 cm⁻¹.", "With a least direct gap of only 1.07 eV in r²SCAN, the Raman strengths are rough, and in our test a gap of 1.2 eV gave ZnO the wrong strongest line. They grow fast as a gap narrows, so any error in the gap shows in them, and a laser of 2.33 eV that is near the real gap, or above it, gives other strengths, by resonance.", "Polar modes are given at their transverse frequencies, with only the Raman area that is scattered near those. Their longitudinal and oblique waves scatter at other frequencies, up to 362 cm⁻¹, and are left out of the lines, the total and the shares."]}, "run_times": {"this_property": ["r²SCAN DFPT Γ-point phonons, permittivity and Born charges with their ground state (8 atoms, 135 k-points, 864-point k-mesh for the field's response in a reduced basis): 16 min on 16 vCPUs (AMD EPYC).", "r²SCAN DFPT Raman tensors and χ⁽²⁾ with their ground state (8 atoms, 4×4×4 k-mesh, 8×8×8 k-mesh for the field's response in a reduced basis): 35 min on 16 vCPUs (AMD EPYC).", "Together these used 14 vCPU-hours."]}}